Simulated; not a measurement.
{"formula": "BaIrSbO6", "space_group": "P312", "property": "surface energy and band edges", "of": {"face": "(1 0 -1 1)", "terminations": ["2 O, with Sb at 0.51 Å beneath it as cut", "2 O, with Ir at 0.50 Å beneath it as cut"]}, "method": {"name": "r²SCAN on a slab, with HSE06 for the band edges that are marked so", "program": "dft", "known_error": "Magnets with a gap are untested, and on ten faces of other crystals ionisation energies were on average 0.8 eV too low in r²SCAN and 0.4 eV off in HSE06, and up to 1.7 and 1.1 too low."}, "notes": ["The slab was started in the crystal's magnetic order, and no other was tried at the face.", "The band edges are the crystal's own, and leave out the face's states in the gap, which either side may hold.", "The moments are sizes, for each element's outermost atoms, however deep those lie. Each is within a sphere whose radius is about 0.4 of its atom's shortest bond, so a change in that bond at the face changes the value by that alone.", "The cut breaks 5.1 Ba–O (2.71 Å), 2.6 Ir–O (1.97 Å) and 2.6 Sb–O (2.00 Å) bonds per nm², for the two new faces together.", "The slab's two sides differ, so its energy and stress are their means, and any pair of numbers is in the order of the terminations.", "The slab's atoms weren't shaken in DFT, so any distortion that orders the orbitals at the face may have been missed. In our tests with a U on six faces whose ions have a choice of orbitals, shaking lowered two surface energies, by 12 and 23%.", "The slab is bare and stoichiometric. A learned potential (PET-OMat) chose its cut and starting positions, from which r²SCAN relaxed it, with its middle held. A reconstruction may have been missed.", "The remaining notes are on the crystal's structure and ground state.", "The ground state's two gaps alone don't show whether spin–orbit coupling has inverted the bands.", "With spin–orbit coupling a gap in r²SCAN is usually too narrow, unless the bands are inverted, so it needn't be nearer the real one than the gap without.", "The magnetic orders were compared without spin–orbit coupling, which is strong on Ir, and can change which is lowest.", "r²SCAN can choose the wrong magnetic order, or give one to a crystal that really has none."], "caution": "Some of these results are doubtful; see the notes after them.", "structure": {"cell": {"a": 5.304, "c": 5.761}, "sites": [["Ba", "1a", 0, 0, 0], ["Ir", "1d", "1/3", "2/3", 0.5], ["Sb", "1f", "2/3", "1/3", 0.5], ["O", "6l", 0.0047, 0.3886, 0.3073]], "relaxed_in": "r²SCAN", "starting_structure": "a calculated one from the Alexandria database", "slab": {"atoms": 90, "thickness_A": 18.0, "surface_cell": {"a": 5.3, "b": 14.74, "gamma": 90.0}}}, "values": {"mean_surface_energy_J_per_m2": 0.8, "ionisation_energy_eV": [5.61, 5.64], "electron_affinity_eV": [5.14, 5.17], "ionisation_energy_hse06_eV": [6.43, 6.68], "electron_affinity_hse06_eV": [4.78, 5.03], "filled_surface_states_above_valence_top_eV": 0.15, "mean_tensile_surface_stress_averaged_over_directions_N_per_m": 0.5, "outer_atoms_move_out_from_slab_middle_A": [{"O": -0.09}, {"O": -0.03}], "moment_within_spheres_of_topmost_atoms_μB": [{"Ir": 0.79}, {"Ir": 0.02}], "their_moment_within_spheres_in_the_crystal_μB": [{"Ir": 0.85}, {"Ir": 0.85}]}, "ground_state": {"method": "r²SCAN", "program": "dft", "energy_above_hull_meV_per_atom": 39, "magnetic_order": "antiferromagnetic"}, "notes_on_the_results": {"notes": ["The values leave out spin–orbit coupling, which takes the crystal's gap from 0.47 to 0.21 eV, and can move both band edges. If it inverts the bands, the real face may have states that cross the gap.", "The remaining notes are on the crystal's structure and ground state.", "Without a U, the gap in r²SCAN of a compound with moments on an open d shell can be several times too narrow.", "By the formula's charges, its Ir has four 5d electrons, and in an octahedron spin–orbit coupling usually leaves such an ion with no moment (J = 0). So the real crystal may well have no moments on Ir, and no order of them. In our tests K₂OsBr₆ and Ba₂YIrO₆ kept their moments even with the coupling, though both are really non-magnetic (Warzanowski et al., doi:10.1103/PhysRevB.108.125120, 2023; and Hammerath et al., arXiv:1707.06027, 2017)."]}, "run_times": {"this_property": ["The learned potential PET-OMat, first guess at the structure, which DFT may not use (18 atoms): 12 s on 4 vCPUs (Intel Xeon).", "The learned potential PET-OMat, screening and relaxations of candidate slabs, 4 runs: from 68 s (at most 96 atoms, 1 face) to 6.7 min (at most 200 atoms, 5 faces) on 16 vCPUs, summing to 14 min.", "r²SCAN single point, 18 runs (spin-polarised): from 24 s (36 atoms, 8 k-points, cell with vacuum) to 6.9 min (90 atoms, 55 k-points, cell with vacuum) on 16 vCPUs (AMD EPYC), summing to 43 min.", "r²SCAN single point (18 atoms, 120 k-points, spin-polarised): 85 s on 4 vCPUs (AMD EPYC).", "r²SCAN relaxation in a fixed cell, 9 runs (spin-polarised, cell with vacuum): from 90 s (36 atoms, 15 k-points, 7 steps) to 5.2 min (90 atoms, 28 k-points, 5 steps) on 16 vCPUs (AMD EPYC), summing to 30 min.", "r²SCAN single point with band energies, 4 runs (bands at 22 k-points, spin-polarised, cell with vacuum): from 4.6 min (72 atoms, 24 k-points) to 8.9 min (90 atoms, 55 k-points) on 16 vCPUs (AMD EPYC), summing to 26 min.", "r²SCAN single point with band energies, 2 runs (18 atoms, bands at 1 k-point, spin-polarised): 14 s (32 k-points) and 21 s (75 k-points) on 4 vCPUs (AMD EPYC).", "HSE06 single point with band energies (18 atoms, 32 k-points, bands at 3 k-points, spin-polarised): 72 s on 16 vCPUs (AMD EPYC).", "HSE06 single point, 4 runs (8 k-points, spin-polarised, cell with vacuum): from 3.5 min (36 atoms) to 12 min (54 atoms) on 16 vCPUs (AMD EPYC), summing to 31 min.", "Together these used 39 vCPU-hours.", "These runs were for 4 cuts of its faces together."]}}